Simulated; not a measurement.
{"title": "On Ni(111) with an adatom, one Ni atom takes 2 Cl and then 2 PMe₃", "sort": "ligands on a metal's adatom", "process": "A model of a step in thermal atomic layer etching. Materials and reagents are varied systematically, so this pair needn't be a known or workable etch.", "surface": "Ni(111) with an adatom. The reacting atom is the added Ni. It starts with 3 Ni as neighbours.", "notation": "Each energy is that of its equation's right side less the left, so it's negative where energy is released. What isn't in square brackets is a gas. PMe₃ is trimethylphosphine.", "series": [{"series": "On metals with an adatom, a metal atom takes 2 Cl and then 2 PMe₃", "what_changes": "the surface", "here": "Ni(111) with an adatom"}, {"series": "On a face-centred cubic metal's (111) face with an adatom, a metal atom takes 2 Cl and then 2 PMe₃", "what_changes": "the metal", "here": "Ni"}, {"series": "On Ni(111) with an adatom, one Ni atom takes 2 Cl and then 2 of a neutral base", "what_changes": "the ligand", "here": "PMe₃"}, {"series": "On Ni(111) with an adatom, one Ni atom takes 2 Cl and then one PMe₃ after another", "what_changes": "their number", "here": 2}], "method": {"slab": "The slab was cut from the crystal at r²SCAN+rVV10's lattice, with 3 atomic layers, of which the lowest is held at the bulk's places. One further atom sits where the crystal would go on. For this record DFT relaxed all but the 25 held atoms of the slab's 76 (Ni₇₆), in a periodic cell of 12.25 by 12.25 Å at 60° (1.30 nm²) that is 25 Å high.", "dft": "Plane-wave PAW DFT in our DFT code, with a cutoff of 570 eV (around which the plane waves fade out), a 3×3 mesh of k-points centred on Γ, Gaussian smearing of 0.1 eV and a dipole correction. Each gas is one molecule in a box, at the same cutoff. Structures were converged on r²SCAN+rVV10's own forces, to 0.03 eV/Å unless a doubt says otherwise, by our optimiser, in which a learned potential only chooses the next point. Each energy is then a single point with a search for lower electronic states, magnetic ones included. That search keeps the metal's magnetic order.", "search": "Each changed surface was searched with the potential PET-MAD-S 1.6, learned from r²SCAN without spin, with D3(BJ) added, in 144 relaxations from random starts, short hot dynamics and ligands placed anew. The lowest forms were then annealed and ranked again by a second learned potential, for further starts. Only forms in which every ligand is whole and bonded to the reacting atom, and no other metal atom has moved by over 1.6 Å, were counted. Each ligand also had to be no more than 0.3 Å further from the adatom than from the terrace. Molecules' shapes and spins were searched with the learned potential OrbMol-v2. DFT relaxed the lowest one or few of each, and its own lowest is given. A lower form may exist.", "crystal": "The bulk crystal is Ni in the space group Fm-3m, relaxed in r²SCAN+rVV10, with a 23×23×23 mesh of k-points."}, "known_errors": ["This sort of step hasn't been checked against measurements on surfaces.", "A search with twice the effort and another seed led DFT to a form of one of the changed surfaces over 0.1 eV lower in 11 of 46 repeated cases (by up to 1.33 eV). Those repeats were made without any deeper search. On halides, slabs with 1.5 to 2.1 times the atoms changed 12 cases' energies by 0.076 eV on average (2.1% of their mean size), and by at most 0.22. VASP, on the same structures and where it found the same total moments, changed 26 cases' energies by 0.035 eV on average (1.3% of their mean size), and by at most 0.18. A finer k-mesh changed 24 cases' energies by 0.007 eV on average (0.2% of their mean size), and by at most 0.08.", "Molecules and crystals passed our check of the changes between like cases, against measured or tabulated enthalpies, which include the vibrations that these energies lack. r²SCAN+rVV10's mean errors, with their shares of the enthalpies' mean size, were 0.17 eV (5%) for 19 sublimations of halides, 0.10 eV (9%) for 13 gaseous dimers and adducts, 0.31 eV (33%) for 9 gas reactions that each exchange two to four F for Cl (half of it from InF₃ alone) and 0.33 eV (35%) for 4 reactions that form gaseous acetylacetonates. In the first two groups its values mostly lie above the enthalpies. On r²SCAN+rVV10's structures the four shares were 4, 8, 50 and 52% in HSE06-D3(BJ); 11, 10, 39 and 46% in rev-vdW-DF2; 43, 42, 41 and 53% in RPBE; 4, 5, 35 and 24% in ωB97M-V.", "Energies are electronic ones, extrapolated to no smearing, with no zero-point, thermal or entropy terms and no spin–orbit coupling. They hold for this slab and coverage, and the slab's size wasn't varied for this case.", "These are differences between minima. No barrier was calculated, nor any decomposition of the ligands, and each gas is the one written molecule, though some would condense or form larger ones."], "values": [{"quantity": "energy of the whole removal from this site", "definition": "[the starting surface] + 2 HCl + 2 PMe₃ → [the surface without its Ni atom] + NiCl₂(PMe₃)₂ + H₂", "eV": {"r²SCAN+rVV10": -3.6, "rev-vdW-DF2": -3.18, "RPBE": -2.49}}, {"quantity": "energy of the whole removal from the bulk crystal", "definition": "[one Ni atom's share of the bulk crystal] + 2 HCl + 2 PMe₃ → NiCl₂(PMe₃)₂ + H₂", "eV": {"r²SCAN+rVV10": -2.29, "rev-vdW-DF2": -2.04, "RPBE": -1.49}}], "notes": ["In 144 relaxations, from the site as it was prepared, the potential found no minimum for the Ni atom with 2 Cl and 2 PMe₃ on it, or for a state on the way to it. Most often a ligand was no longer bonded to the reacting atom. So the values that need it aren't given.", "In the search for the surface with 2 Cl and 1 PMe₃ on its Ni atom, the learned potential met a form 1.11 eV below its own lowest, in which a ligand broke up or bonded to another atom than a metal's, and which DFT didn't calculate. That form was passed over, so the state may be metastable.", "For NiCl₂(PMe₃)₂, a form whose total moment is 2 μB larger lies only 0.18 eV higher in r²SCAN+rVV10. The other methods didn't calculate it."], "states": {"about": "All of these are r²SCAN+rVV10's, unless a key names another method. An atom's number is its place in the cell, and a bonded neighbour is any atom within about 1.3 times the sum of the covalent radii. Atoms' moments are Hirshfeld's. Where a molecule has no bound empty level, its LUMO is a state of its box. A d band's centre is taken from 10 eV below the Fermi level to 5 eV above. The dipole is the whole cell's, and is positive where its positive end is on top. Numbers differ from state to state. Positions are those of the reacting atom, its ligands and their bonded neighbours, or of the atoms around a vacancy, with the vacuum along +z.", "each": [{"state": "the starting surface", "formula": "Ni₇₆", "bonded_neighbours_Å": {"Ni76": "Ni68 2.29, Ni63 2.29, Ni64 2.29"}, "bonds_that_tie_it_to_the_surface_Å": {"Ni76": [2.29, 2.29, 2.29]}, "bader_charges_e": {"Ni76": 0.11}, "moments_muB": {"cell": 57.76, "Ni76": 0.97}, "work_function_eV": 4.6, "d_band_centres_from_the_fermi_level_eV": {"Ni76": -1.44}, "cell's_moment_by_method_muB": {"r²SCAN+rVV10": 57.8, "rev-vdW-DF2": 52.6, "RPBE": 52.8}, "dipole_e_Å": 0.22, "positions_Å": "Ni63 7.34 4.24 9.96; Ni64 9.81 4.24 9.96; Ni68 8.58 6.38 9.96; Ni76 8.57 4.95 11.76"}, {"state": "the surface with 2 Cl and 1 PMe₃ on its Ni atom", "formula": "Ni₇₆PC₃H₉Cl₂", "other_starts_relaxed_by_dft_lie_higher_by_eV": [0.31], "bonded_neighbours_Å": {"Ni76": "P78 2.14, Ni64 2.29, Ni63 2.39, Ni68 2.47, Cl91 2.31, Cl77 2.57"}, "bonds_that_tie_it_to_the_surface_Å": {"Ni76": [2.29, 2.39, 2.47]}, "ligands'_bonds_to_metal_atoms_Å": ["Cl: Cl77–Ni62 2.40, Cl77–Ni63 2.39, Cl77–Ni67 2.32, Cl77–Ni76 2.57", "PMe₃: P78–Ni76 2.14", "Cl: Cl91–Ni59 2.26, Cl91–Ni76 2.31"], "rise_from_its_starting_place_Å": 0.07, "bader_charges_e": {"Ni76": 0.32, "Cl77": -0.55, "P78": 1.82, "Cl91": -0.57, "sum over the ligands": -0.86}, "moments_muB": {"cell": 57.52, "Ni76": 0.73, "Cl77": 0.07, "P78": 0.01, "Cl91": 0.05}, "work_function_eV": 4.01, "d_band_centres_from_the_fermi_level_eV": {"Ni76": -1.66}, "dipole_e_Å": 0.65}, {"state": "PMe₃", "formula": "PC₃H₉", "bader_charges_e": {"P1": 1.6}}, {"state": "the surface without its Ni atom", "formula": "Ni₇₅", "moments_muB": {"cell": 57.36}, "work_function_eV": 4.89, "dipole_e_Å": 0.0}, {"state": "NiCl₂(PMe₃)₂", "formula": "NiP₂C₆H₁₈Cl₂", "other_starts_relaxed_by_dft_lie_higher_by_eV": [0.18], "bonded_neighbours_Å": {"Ni1": "Cl3 2.15, Cl2 2.15, P4 2.19, P17 2.19"}, "bader_charges_e": {"Ni1": 0.54, "Cl2": -0.6, "Cl3": -0.6, "P4": 1.88, "P17": 1.88}, "homo_lumo_gap_eV": {"r²SCAN+rVV10": 2.25}, "positions_Å": "Ni1 10.00 9.50 10.00; Cl2 10.28 7.73 11.19; Cl3 9.71 11.27 8.81; P4 8.53 10.15 11.50; C5 7.15 8.99 11.71; C6 9.24 10.31 13.17; C7 7.69 11.74 11.26; H8 7.55 8.01 11.95; H9 6.48 9.33 12.51; H10 6.59 8.92 10.78; H11 10.00 11.08 13.16; H12 9.69 9.36 13.45; H13 8.46 10.58 13.89; H14 7.00 11.93 12.08; H15 8.43 12.54 11.21; H16 7.15 11.73 10.31; P17 11.46 8.85 8.51; C18 10.77 8.70 6.83; C19 12.30 7.26 8.75; C20 12.85 10.01 8.30; H21 10.00 7.92 6.83; H22 11.55 8.43 6.12; H23 10.31 9.65 6.55; H24 11.57 6.46 8.79; H25 13.00 7.08 7.93; H26 12.84 7.27 9.70; H27 12.44 11.00 8.06; H28 13.40 10.08 9.24; H29 13.52 9.68 7.51"}, {"state": "HCl", "formula": "HCl", "bonded_neighbours_Å": {"H1": "Cl2 1.28"}, "bader_charges_e": {"H1": 0.29, "Cl2": -0.29}}, {"state": "H₂", "formula": "H₂", "bonded_neighbours_Å": {"H1": "H2 0.74"}, "bader_charges_e": {"H1": 0.0, "H2": 0.0}}]}, "run_times": ["r²SCAN+rVV10 relaxation in our DFT code, with the learned potential PET-MAD choosing the steps, 5 runs (75 to 91 atoms): 393 to 1,588 s each on 32 vCPUs (AMD EPYC).", "r²SCAN+rVV10 single point in our DFT code, with a search for lower electronic states, 5 runs (75 to 91 atoms): 410 to 1,172 s each on 32 vCPUs (AMD EPYC, Intel Xeon).", "rev-vdW-DF2 single point in our DFT code, with a search for lower electronic states, 3 runs (75 to 91 atoms): 137 to 215 s each on 32 vCPUs (AMD EPYC).", "RPBE single point in our DFT code, with a search for lower electronic states, 3 runs (75 to 91 atoms): 139 to 411 s each on 32 vCPUs (AMD EPYC, Intel Xeon).", "search for low forms with the learned potential PET-MAD and D3(BJ), 5 runs (75 to 91 atoms): 844 to 1,544 s each on 16 vCPUs (AMD EPYC).", "anneals by molecular dynamics, and relaxations with a learned potential, and not DFT, 2 runs (75 to 91 atoms): 129 to 148 s each on one shared H100.", "search for a molecule's low forms with the learned potential OrbMol-v2, 4 runs (2 to 29 atoms): 9 to 193 s each on 8 vCPUs (AMD EPYC).", "r²SCAN+rVV10 relaxation of a molecule in our DFT code, with the learned potential OrbMol-v2 choosing the steps, 5 runs (2 to 29 atoms): 10 to 322 s each on 16 vCPUs (AMD EPYC).", "r²SCAN+rVV10 single point of a molecule in our DFT code, with a search for lower electronic states, 3 runs (2 to 13 atoms): 37 to 38 s each on 8 vCPUs (AMD EPYC).", "rev-vdW-DF2 single point of a molecule in our DFT code, with a search for lower electronic states, 3 runs (2 to 13 atoms): 16 to 22 s each on 8 vCPUs (AMD EPYC).", "RPBE single point of a molecule in our DFT code, with a search for lower electronic states, 3 runs (2 to 13 atoms): 8 to 13 s each on 8 vCPUs (AMD EPYC).", "r²SCAN+rVV10 single point of a molecule in our DFT code, with a search for lower electronic states, 2 runs (29 atoms): 144 to 174 s each on 16 vCPUs (AMD EPYC).", "rev-vdW-DF2 single point of a molecule in our DFT code, with a search for lower electronic states (29 atoms): 52 s on 16 vCPUs (AMD EPYC).", "RPBE single point of a molecule in our DFT code, with a search for lower electronic states (29 atoms): 51 s on 16 vCPUs (AMD EPYC).", "r²SCAN+rVV10 single point of the bulk crystal in our DFT code, with a search for lower electronic states (1 atoms): 4 s on 16 vCPUs (AMD EPYC).", "rev-vdW-DF2 single point of the bulk crystal in our DFT code, with a search for lower electronic states (1 atoms): 5 s on 16 vCPUs (AMD EPYC).", "RPBE single point of the bulk crystal in our DFT code, with a search for lower electronic states (1 atoms): 5 s on 16 vCPUs (AMD EPYC)."]}